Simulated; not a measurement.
{"formula": "Ni13Al4Sb2Si2O28", "space_group": "C2/m", "property": "magnetic ground state among collinear orders", "method": {"name": "r²SCAN+U (U = 2.4 eV on Ni)", "program": "dft", "known_error": "On oxides and halides with a U in our tests, it told rightly whether a magnet has a net moment or is an antiferromagnet in 158 of 184, missed measured ordered moments by 0.3 μB on average, and gave an order to 10 of 11 that really have none. Its competing phases and elements may have used any of our builds. Put on one zero, their energies agreed within 0.13 meV per atom in nine of ten, but about one magnetic run in fifty ended in another state."}, "notes": ["The moments are spins alone, and a site's is that within a sphere whose radius is about 0.4 of its atom's shortest bond.", "A label such as Ni1 counts that element's sites, in the structure's order.", "The values with spin–orbit coupling rest on a further run, with no atom moved and the spins started along c. All the others leave it out.", "In our tests on oxides of divalent Mn or Ni, the gap in r²SCAN with a U was mostly too narrow, by up to 1.8 eV."], "caution": "Some of these results are doubtful; see the notes after them.", "structure": {"cell": {"a": 5.371, "b": 22.493, "c": 8.696, "beta": 100.6}, "sites": [["Ni", "2a", 0, 0, 0], ["Ni", "4g", 0, 0.2872, 0], ["Ni", "4g", 0, 0.4279, 0], ["Ni", "8j", 0.2168, 0.1439, 0.6405], ["Ni", "8j", 0.222, 0.4305, 0.6454], ["Al", "8j", 0.2229, 0.2852, 0.6728], ["Sb", "4g", 0, 0.1402, 0], ["Si", "4i", 0.2349, 0, 0.6892], ["O", "4i", 0.068, 0, 0.3545], ["O", "4i", 0.3108, 0, 0.8795], ["O", "8j", 0.1066, 0.2773, 0.3652], ["O", "8j", 0.1555, 0.4401, 0.3848], ["O", "8j", 0.1675, 0.1492, 0.3996], ["O", "8j", 0.196, 0.2096, 0.1172], ["O", "8j", 0.1989, 0.0749, 0.1194], ["O", "8j", 0.2204, 0.3565, 0.1223]], "relaxed_in": "r²SCAN+U (U = 2.4 eV on Ni)", "starting_structure": "a calculated one from the Materials Project"}, "values": {"magnetic_order": "ferrimagnetic", "kind_of_order_is_decided_in_this_method": false, "net_moment_μB_per_formula_unit": 14.0, "magnetisation_T": 0.32, "site_moments_μB": {"Ni1": -1.72, "Ni2": 1.71, "Ni3": -1.71, "Ni4": 1.69, "Ni5": 1.68, "O1": 0.05, "O2": -0.09, "O3": 0.03, "O4": 0.09, "O5": 0.12, "O6": 0.06, "O8": 0.04}, "with_spin_orbit": {"sizes_of_spin_moments_μB": {"Ni": 1.69}, "net_spin_moment_μB_per_formula_unit": 13.99}, "without_it_on_the_same_k_points": {"sizes_of_spin_moments_μB": {"Ni": 1.7}, "net_spin_moment_μB_per_formula_unit": 14.0}, "list_of_orders": [{"order": "spins opposed in none of the Ni4–Ni4 pairs at 3.05 Å, none of the Ni4–Ni5 pairs at 3.06 Å, none of the Ni5–Ni5 pairs at 3.13 Å, all of the Ni2–Ni2 pairs at 3.16 Å, none of the Ni2–Ni3 pairs at 3.17 Å and all of the Ni3–Ni5 pairs at 3.51 Å", "energy_meV_per_magnetic_atom": -2.2}, {"order": "the ground state's order (spins opposed in none of the Ni4–Ni4 pairs at 3.05 Å, none of the Ni4–Ni5 pairs at 3.06 Å, none of the Ni5–Ni5 pairs at 3.13 Å, none of the Ni2–Ni2 pairs at 3.16 Å, all of the Ni2–Ni3 pairs at 3.17 Å and all of the Ni3–Ni5 pairs at 3.51 Å)", "energy_meV_per_magnetic_atom": -1.9}, {"order": "spins opposed in none of the Ni4–Ni4 pairs at 3.05 Å, 1/4 of the Ni4–Ni5 pairs at 3.06 Å, half of the Ni5–Ni5 pairs at 3.13 Å, none of the Ni2–Ni2 pairs at 3.16 Å, all of the Ni2–Ni3 pairs at 3.17 Å and 3/4 of the Ni3–Ni5 pairs at 3.51 Å", "energy_meV_per_magnetic_atom": -1.6}, {"order": "spins opposed in all of the Ni4–Ni4 pairs at 3.05 Å, all of the Ni4–Ni5 pairs at 3.06 Å, all of the Ni5–Ni5 pairs at 3.13 Å, none of the Ni2–Ni2 pairs at 3.16 Å, all of the Ni2–Ni3 pairs at 3.17 Å and half of the Ni3–Ni5 pairs at 3.51 Å", "energy_meV_per_magnetic_atom": -0.5}, {"order": "parallel spins", "energy_meV_per_magnetic_atom": 0}]}, "ground_state": {"method": "r²SCAN+U", "program": "dft", "energy_above_hull_meV_per_atom": 40}, "notes_on_the_results": {"notes": ["By their coarse meshes of k-points, the list's energies can be several meV off.", "The magnetic order is undecided, since the lowest states are too close to rank with confidence. One of them has opposed spins and no net moment, and the values are for another. Spins are parallel out to 3.15 Å, and opposed in all of the Ni2–Ni3 pairs at 3.17 Å and in none of the Ni4–Ni5 pairs at 3.18 Å.", "No state is clearly lower than this one, of those found from 67 collinear starts. The list's distances and energies, per Ni, are from rougher runs with fewer k-points, on the structure relaxed from parallel spins. With the full k-points, and relaxed only where that promised a gain, this state lies 1.9 meV per Ni below parallel spins. Relaxing this order promised next to no gain, so its structure is the one to which the parallel start relaxed. The list leaves out further states, from −1.5 up.", "The electrons with a U may settle in several states, and this is the lowest that a search found in this cell."]}}